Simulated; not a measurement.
{"formula": "Ag2ZnSiTe4", "space_group": "I-4", "property": "point defect", "of": {"defect": "Li on Zn's site"}, "method": {"name": "HSE06 supercell at one k-point, with the atoms held where r²SCAN+rVV10 left them after a search in PBEsol, and corrected for its size", "program": "VASP 6.6.1, with our DFT code for the band gap and the permittivities, and pydefect 0.10.1 for the correction", "known_error": "Only two deep acceptors' levels were checked, which were 0.06 and 0.13 eV deeper than measured."}, "notes": ["Charges from +1 to −1 were calculated, in a supercell of 48 atoms whose images lie 11.6 Å apart. There, at one mean-value k-point, away from Γ, VASP relaxed six defect structures with PBEsol, and then, with r²SCAN+rVV10, the best at each charge that the defect held. A relaxation stops, often at its first step in the second functional, once it is predicted to gain under 4 meV more in the first or 8 meV in the second, and that gain is counted. One that runs out of steps may have up to 50 meV left. The size correction (after Kumagai and Oba) uses a static permittivity of 11.1 to 11.2 by axis.", "Only the nearest neighbours are listed, so longer bonds may be left out.", "A shallow level's depth isn't the hybrid's own, since the model takes its mass and permittivity from the study in r²SCAN.", "The remaining notes are on the crystal's structure and ground state.", "r²SCAN+rVV10 puts Cu's and Ag's filled d levels too high, so such a compound's gap is typically 0.6 to 1.1 eV too narrow, and can close.", "With spin–orbit coupling a gap in r²SCAN+rVV10 is usually too narrow, so it needn't be nearer the real one than the gap without."], "values": {"host_band_gap_eV": 1.56, "stable_charges": [0, -1], "transition_levels": [{"charges": "0/-1", "above_valence_band_eV": 0.04, "below_conduction_band_eV": 1.51, "kind": "shallow acceptor"}]}, "structure": {"cell": {"a": 6.303, "c": 11.82}, "sites": [["Ag", "2a", 0, 0, 0], ["Ag", "2c", 0, 0.5, 0.25], ["Zn", "2b", 0, 0, 0.5], ["Si", "2d", 0, 0.5, 0.75], ["Te", "8g", 0.2242, 0.2593, 0.627]], "relaxed_in": "r²SCAN+rVV10", "starting_structure": "a calculated one, made by putting other elements into a structure from the Materials Project or the Crystallography Open Database and relaxing it with the learned potential PET-OMat"}, "ground_state": {"method": "r²SCAN+rVV10", "program": "our DFT code", "energy_above_hull_meV_per_atom": 0, "magnetic_order": "none"}, "notes_on_the_results": {"notes": ["VASP then ran HSE06 on two of the defect's structures and on the perfect cell, with the atoms held. Those are the states that were stable in r²SCAN or might become so, and the hybrid hasn't tested any other charge. The valence-band top is the perfect cell's highest level, moved by r²SCAN's step from its k-point to the true top, and the gap of 1.6 eV is HSE06's by our DFT code. These values leave out spin–orbit coupling, which narrows the ground state's gap by 0.18 eV.", "As the Fermi level rises through the gap, the defect's charge goes from 0 to −1. (0/−1) is shallow: no deeper state of its hole was found, and a hydrogen-like model with a calculated band mass of 0.4 free-electron masses binds it by roughly 0.044 eV. No positive state was found to be stable in the gap.", "Counting from the valence-band top, the study from r²SCAN+rVV10's energies, in the same gap, has (0/−1) shallow, about 0.044 eV from the valence-band top by a hydrogen-like model.", "At a charge of −1, it has 4 Te at 2.65 Å, where Zn had 4 Te at 2.63 Å."]}, "run_times": {"this_property": ["Our DFT code, r²SCAN single point, 2 runs (8 atoms): 7 s (36 k-points) and 16 s (200 k-points) on 4 vCPUs (Intel Xeon).", "Our DFT code, r²SCAN single point with band energies, 3 runs (8 atoms): from 10 s (75 k-points, bands at 4 k-points) to 23 s (36 k-points, bands at 62 k-points) on 4 vCPUs (Intel Xeon), summing to 44 s.", "Our DFT code, HSE06 single point with band energies (8 atoms, 75 k-points, bands at 4 k-points): 75 s on 16 vCPUs (Intel Xeon).", "Our DFT code, r²SCAN DFPT Γ-point phonons, permittivity and Born charges with their ground state (8 atoms, 5×5×5 k-mesh, 6×6×6 k-mesh for the field's response in a reduced basis): 12 min on 16 vCPUs (Intel Xeon).", "pydefect, finite-size charge corrections, 6 runs: 2 to 3 s each on 4 vCPUs (Intel Xeon), summing to 13 s.", "Its runs, timed or not, include those on the perfect crystal, and the semilocal search for the defect's structures."]}}